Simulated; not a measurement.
{"formula": "Ni3OF5", "space_group": "P1", "property": "electric field gradients and quadrupole couplings", "method": {"name": "r²SCAN+U (U = 2.4 eV on Ni)", "program": "our DFT code", "known_error": "In our tests on 74 crystals, none a known magnet or with a U, 83 quadrupole couplings lay typically 10% from the measured ones, but small ones can be far off, and in four salts with nearly degenerate d orbitals Fe's Mössbauer splittings were mostly 1.6 to 3 times too large."}, "notes": ["The gradients are for atoms at rest. Vzz is the tensor's principal value of largest size. A coupling is the size of eQVzz/h, for the isotope's tabulated quadrupole moment Q (Stone, IAEA, INDC(NDS)-0833, 2021). A site's number counts its element's sites in the structure's order.", "The gradients are those of the magnetic state, whose order, uneven filling of the orbitals or slight distortion can give a site a gradient or an asymmetry that the structure's symmetry forbids. Where it makes a site's atoms differ, the largest is given. An NQR line leaves out the hyperfine field of that order, which would split it.", "The remaining notes are on the crystal's structure and ground state.", "In our tests on five chlorides and bromides, the gap in r²SCAN with a U was up to 1.5 eV too narrow. We have tested no fluoride, whose gap may be several eV too narrow.", "r²SCAN+U can choose the wrong magnetic order, or give one to a crystal that really has none."], "caution": "Some of these results are doubtful; see the notes after them.", "values": {"sites": {"Ni1": {"Vzz_1e21_V_per_m2": -2.64, "asymmetry": 0.83, "isotope": "61Ni", "quadrupole_coupling_size_MHz": 10.3, "highest_NQR_line_MHz": 5.74}, "Ni2": {"Vzz_1e21_V_per_m2": 2.83, "asymmetry": 0.72, "isotope": "61Ni", "quadrupole_coupling_size_MHz": 11.1, "highest_NQR_line_MHz": 6.0}, "Ni3": {"Vzz_1e21_V_per_m2": -2.2, "asymmetry": 0.99, "isotope": "61Ni", "quadrupole_coupling_size_MHz": 8.62, "highest_NQR_line_MHz": 4.97}, "Ni4": {"Vzz_1e21_V_per_m2": 2.71, "asymmetry": 0.57, "isotope": "61Ni", "quadrupole_coupling_size_MHz": 10.6, "highest_NQR_line_MHz": 5.59}, "Ni5": {"Vzz_1e21_V_per_m2": -0.84, "asymmetry": 0.21, "isotope": "61Ni", "quadrupole_coupling_size_MHz": 3.29, "highest_NQR_line_MHz": 1.66}, "Ni6": {"Vzz_1e21_V_per_m2": -4.01, "asymmetry": 0.74, "isotope": "61Ni", "quadrupole_coupling_size_MHz": 15.7, "highest_NQR_line_MHz": 8.54}, "O1": {"Vzz_1e21_V_per_m2": 16.7, "asymmetry": 0.15, "Vzz_axis": "at 89° to its shortest bond (to Ni)", "isotope": "17O", "quadrupole_coupling_size_MHz": 10.3, "highest_NQR_line_MHz": 3.09}, "O2": {"Vzz_1e21_V_per_m2": 16.6, "asymmetry": 0.14, "Vzz_axis": "at 90° to its shortest bond (to Ni)", "isotope": "17O", "quadrupole_coupling_size_MHz": 10.3, "highest_NQR_line_MHz": 3.07}, "F1": {"Vzz_1e21_V_per_m2": -9.16, "asymmetry": 0.38}, "F2": {"Vzz_1e21_V_per_m2": -9.33, "asymmetry": 0.57}, "F3": {"Vzz_1e21_V_per_m2": -9.55, "asymmetry": 0.39}, "F4": {"Vzz_1e21_V_per_m2": -9.03, "asymmetry": 0.53}, "F5": {"Vzz_1e21_V_per_m2": -9.37, "asymmetry": 0.47}, "F6": {"Vzz_1e21_V_per_m2": -9.44, "asymmetry": 0.37}, "F7": {"Vzz_1e21_V_per_m2": -9.47, "asymmetry": 0.36}, "F8": {"Vzz_1e21_V_per_m2": -9.22, "asymmetry": 0.41}, "F9": {"Vzz_1e21_V_per_m2": -9.0, "asymmetry": 0.35}, "F10": {"Vzz_1e21_V_per_m2": -9.67, "asymmetry": 0.34}}}, "structure": {"cell": {"a": 5.559, "b": 5.573, "c": 7.249, "alpha": 72.25, "beta": 72.35, "gamma": 72.38}, "sites": [["Ni", "1a", 0, 0, 0], ["Ni", "1a", 0.0077, 0.9973, 0.5068], ["Ni", "1a", 0.322, 0.3189, 0.6711], ["Ni", "1a", 0.3311, 0.3239, 0.1809], ["Ni", "1a", 0.6679, 0.6579, 0.3393], ["Ni", "1a", 0.6783, 0.641, 0.8384], ["O", "1a", 0.2319, 0.2227, 0.4699], ["O", "1a", 0.9715, 0.3483, 0.8366], ["F", "1a", 0.03, 0.6316, 0.1692], ["F", "1a", 0.0984, 0.0926, 0.2069], ["F", "1a", 0.3039, 0.687, 0.5066], ["F", "1a", 0.3725, 0.9487, 0.8391], ["F", "1a", 0.4303, 0.4182, 0.877], ["F", "1a", 0.5683, 0.5534, 0.138], ["F", "1a", 0.6351, 0.0204, 0.1717], ["F", "1a", 0.6954, 0.2948, 0.5115], ["F", "1a", 0.7719, 0.7624, 0.5389], ["F", "1a", 0.9013, 0.8834, 0.8048]], "relaxed_in": "r²SCAN+U (U = 2.4 eV on Ni)", "starting_structure": "a calculated one from the Alexandria database"}, "ground_state": {"method": "r²SCAN+U", "program": "our DFT code", "energy_above_hull_meV_per_atom": 68, "magnetic_order": "antiferromagnetic"}, "notes_on_the_results": {"notes": ["By Löwdin's projections, O1's p orbital along the axis of Vzz holds 1.23 electrons, and the two across it 1.80 each on average; O2's p orbital along the axis of Vzz holds 1.23 electrons, and the two across it 1.79 each on average. These counts move charge from anions to cations, so they compare only between sites with like neighbours, and to about 0.03 electron. In our tests such counts followed large changes of a gradient, but not always those of about 10%.", "The gradient at Ni1, Ni2, Ni3, Ni4, Ni5 and Ni6 is less sure than the known error says. In our repeats of gradients over 0.3 × 10²¹ V/m² that passed our other checks, our DFT code's and VASP's sizes differed by over a quarter at 17 of 48 sites of Ni and 12 of 44 of Ir, against 4% of all others.", "Where the asymmetry is near 1, Vzz's sign and axis say little."]}, "run_times": {"this_property": ["Our DFT code, r²SCAN+U single point with electric field gradients (36 atoms, 120 k-points, spin-polarised): 3.7 min on 16 vCPUs (Intel Xeon).", "Our DFT code, r²SCAN+U single point (36 atoms, 120 k-points, spin-polarised): 3.3 min on 16 vCPUs (AMD EPYC).", "Together these used 1.9 vCPU-hours."]}}